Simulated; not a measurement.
{"formula": "SiP2O7", "space_group": "P2_1/c", "property": "Raman spectrum", "method": {"name": "harmonic modes at Γ, from force constants, Born charges and Raman tensors by perturbation theory in r²SCAN, with Placzek's formula for a powder's areas at 532 nm and 300 K, off resonance", "program": "The DFT code, with our own scripts for the modes, their symmetries and their areas", "known_error": "In our tests on 40 insulators, half of 110 measured Raman lines were met within 1.4%, and nine in ten within 7%; the line of largest area was the one that is measured strongest in 8 of 10 crystals (whose spectra we took from memory), and no efficiency was set against a measured one."}, "notes": ["Strongest means of largest area. Widths aren't calculated, and a narrow line may stand taller.", "Only a few kinds of bond are examined in naming a mode's motion, so it may also stretch others.", "The remaining notes are on the crystal's structure and ground state.", "The gap in r²SCAN is typically 20 to 30% too narrow, by our tests."], "caution": "Some of these results are doubtful; see the notes after them.", "structure": {"cell": {"a": 4.729, "b": 12.032, "c": 9.079, "beta": 122.56}, "sites": [["Si", "4e", 0.068, 0.1494, 0.3467], ["P", "4e", 0.3308, 0.6974, 0.5525], ["P", "4e", 0.505, 0.5182, 0.804], ["O", "4e", 0.046, 0.7372, 0.5696], ["O", "4e", 0.1802, 0.0361, 0.262], ["O", "4e", 0.2187, 0.5646, 0.1421], ["O", "4e", 0.2436, 0.6874, 0.3672], ["O", "4e", 0.3515, 0.2363, 0.3358], ["O", "4e", 0.3877, 0.1108, 0.5631], ["O", "4e", 0.417, 0.5731, 0.6256]], "relaxed_in": "r²SCAN", "starting_structure": "a measured one from the Crystallography Open Database"}, "values": {"lines_allowed_by_symmetry": 60, "strongest_line_cm-1": 396, "strongest_line_percent_of_area": 14, "strongest_line_efficiency_1e-9_per_cm_per_sr": 19, "total_efficiency_1e-9_per_cm_per_sr": 140, "lines": [{"frequency_cm-1": 94, "symmetry": "Bg", "area_percent_of_strongest": 3, "kinetic_energy_and_motion": "O 86%"}, {"frequency_cm-1": 105, "symmetry": "Ag", "area_percent_of_strongest": 20, "kinetic_energy_and_motion": "O 72%, P 18%"}, {"frequency_cm-1": 117, "symmetry": "Ag", "area_percent_of_strongest": 14, "kinetic_energy_and_motion": "O 76%, P 17%"}, {"frequency_cm-1": 142, "symmetry": "Ag", "area_percent_of_strongest": 5, "kinetic_energy_and_motion": "O 65%, P 23%"}, {"frequency_cm-1": 172, "symmetry": "Bg", "area_percent_of_strongest": 9, "kinetic_energy_and_motion": "O 68%, P 24%"}, {"frequency_cm-1": 182, "symmetry": "Bg", "area_percent_of_strongest": 3, "kinetic_energy_and_motion": "O 79%, P 16%"}, {"frequency_cm-1": 189, "symmetry": "Ag", "area_percent_of_strongest": 7, "kinetic_energy_and_motion": "O 71%, P 22%"}, {"frequency_cm-1": 203, "symmetry": "Bg", "area_percent_of_strongest": 3, "kinetic_energy_and_motion": "O 78%, P 21%; turns P₂O₇ groups"}, {"frequency_cm-1": 215, "symmetry": "Ag", "area_percent_of_strongest": 22, "kinetic_energy_and_motion": "O 69%, P 27%; shifts P₂O₇ groups"}, {"frequency_cm-1": 229, "symmetry": "Ag", "area_percent_of_strongest": 38, "kinetic_energy_and_motion": "O 85%; bends P₂O₇ groups"}, {"frequency_cm-1": 243, "symmetry": "Bg", "area_percent_of_strongest": 1, "kinetic_energy_and_motion": "O 70%, P 19%"}, {"frequency_cm-1": 256, "symmetry": "Ag", "area_percent_of_strongest": 5, "kinetic_energy_and_motion": "O 81%"}, {"frequency_cm-1": 271, "symmetry": "Bg", "area_percent_of_strongest": 2, "kinetic_energy_and_motion": "O 88%; bends P₂O₇ groups"}, {"frequency_cm-1": 306, "symmetry": "Bg", "area_percent_of_strongest": "<1", "kinetic_energy_and_motion": "O 70%, P 24%"}, {"frequency_cm-1": 309, "symmetry": "Bg", "area_percent_of_strongest": 2, "kinetic_energy_and_motion": "O 72%"}, {"frequency_cm-1": 322, "symmetry": "Bg", "area_percent_of_strongest": "<1", "kinetic_energy_and_motion": "O 70%, P 21%"}, {"frequency_cm-1": 336, "symmetry": "Ag", "area_percent_of_strongest": 74, "kinetic_energy_and_motion": "O 88%"}, {"frequency_cm-1": 352, "symmetry": "Ag", "area_percent_of_strongest": 78, "kinetic_energy_and_motion": "O 81%; bends P₂O₇ groups"}, {"frequency_cm-1": 370, "symmetry": "Bg", "area_percent_of_strongest": "<1", "kinetic_energy_and_motion": "O 66%, Si 17%, P 17%"}, {"frequency_cm-1": 386, "symmetry": "Ag", "area_percent_of_strongest": 9, "kinetic_energy_and_motion": "O 85%; bends P₂O₇ groups"}, {"frequency_cm-1": 394, "symmetry": "Bg", "area_percent_of_strongest": 2, "kinetic_energy_and_motion": "O 82%; bends P₂O₇ groups"}, {"frequency_cm-1": 396, "symmetry": "Ag", "area_percent_of_strongest": 100, "kinetic_energy_and_motion": "O 65%, Si 23%; bends P₂O₇ groups"}, {"frequency_cm-1": 427, "symmetry": "Ag", "area_percent_of_strongest": 5, "kinetic_energy_and_motion": "O 71%, P 24%; bends P₂O₇ groups"}, {"frequency_cm-1": 428, "symmetry": "Bg", "area_percent_of_strongest": 1, "kinetic_energy_and_motion": "O 57%, Si 29%"}, {"frequency_cm-1": 435, "symmetry": "Bg", "area_percent_of_strongest": 5, "kinetic_energy_and_motion": "O 72%, Si 24%; bends P₂O₇ groups"}, {"frequency_cm-1": 442, "symmetry": "Ag", "area_percent_of_strongest": 4, "kinetic_energy_and_motion": "O 58%, Si 28%; bends P₂O₇ groups"}, {"frequency_cm-1": 466, "symmetry": "Bg", "area_percent_of_strongest": 2, "kinetic_energy_and_motion": "O 80%; bends P₂O₇ groups"}, {"frequency_cm-1": 471, "symmetry": "Bg", "area_percent_of_strongest": 2, "kinetic_energy_and_motion": "O 80%; bends P₂O₇ groups"}, {"frequency_cm-1": 472, "symmetry": "Ag", "area_percent_of_strongest": 8, "kinetic_energy_and_motion": "O 78%, P 17%; bends P₂O₇ groups"}, {"frequency_cm-1": 475, "symmetry": "Ag", "area_percent_of_strongest": 6, "kinetic_energy_and_motion": "O 81%; bends P₂O₇ groups"}, {"frequency_cm-1": 507, "symmetry": "Ag", "area_percent_of_strongest": 12, "kinetic_energy_and_motion": "O 75%, Si 21%; bends P₂O₇ groups"}, {"frequency_cm-1": 517, "symmetry": "Ag", "area_percent_of_strongest": 5, "kinetic_energy_and_motion": "O 74%, Si 22%; bends P₂O₇ groups"}, {"frequency_cm-1": 517, "symmetry": "Bg", "area_percent_of_strongest": 4, "kinetic_energy_and_motion": "O 93%; bends P₂O₇ groups"}, {"frequency_cm-1": 538, "symmetry": "Bg", "area_percent_of_strongest": 5, "kinetic_energy_and_motion": "O 69%, P 25%; bends P₂O₇ groups"}, {"frequency_cm-1": 569, "symmetry": "Ag", "area_percent_of_strongest": 16, "kinetic_energy_and_motion": "O 72%, P 23%; bends P₂O₇ groups"}, {"frequency_cm-1": 571, "symmetry": "Bg", "area_percent_of_strongest": 3, "kinetic_energy_and_motion": "O 64%, P 34%; bends P₂O₇ groups"}, {"frequency_cm-1": 607, "symmetry": "Ag", "area_percent_of_strongest": 2, "kinetic_energy_and_motion": "O 44%, Si 40%, P 16%; stretches Si–O"}, {"frequency_cm-1": 608, "symmetry": "Bg", "area_percent_of_strongest": 2, "kinetic_energy_and_motion": "O 59%, Si 22%, P 19%; bends P₂O₇ groups"}, {"frequency_cm-1": 620, "symmetry": "Ag", "area_percent_of_strongest": 5, "kinetic_energy_and_motion": "O 65%, P 23%; bends P₂O₇ groups"}, {"frequency_cm-1": 654, "symmetry": "Bg", "area_percent_of_strongest": "<1", "kinetic_energy_and_motion": "O 51%, Si 40%; stretches Si–O"}, {"frequency_cm-1": 664, "symmetry": "Ag", "area_percent_of_strongest": 3, "kinetic_energy_and_motion": "O 44%, P 29%, Si 27%; bends P₂O₇ groups"}, {"frequency_cm-1": 705, "symmetry": "Bg", "area_percent_of_strongest": "<1", "kinetic_energy_and_motion": "O 51%, Si 28%, P 21%; bends P₂O₇ groups"}, {"frequency_cm-1": 708, "symmetry": "Ag", "area_percent_of_strongest": 5, "kinetic_energy_and_motion": "O 45%, Si 28%, P 27%; bends P₂O₇ groups"}, {"frequency_cm-1": 722, "symmetry": "Bg", "area_percent_of_strongest": "<1", "kinetic_energy_and_motion": "O 49%, Si 28%, P 23%; bends P₂O₇ groups"}, {"frequency_cm-1": 784, "symmetry": "Bg", "area_percent_of_strongest": "<1", "kinetic_energy_and_motion": "P 51%, O 44%; stretches P–O symmetrically"}, {"frequency_cm-1": 789, "symmetry": "Ag", "area_percent_of_strongest": 65, "kinetic_energy_and_motion": "P 53%, O 45%; stretches P–O symmetrically"}, {"frequency_cm-1": 999, "symmetry": "Ag", "area_percent_of_strongest": 6, "kinetic_energy_and_motion": "O 77%, P 23%; stretches P–O"}, {"frequency_cm-1": 1029, "symmetry": "Bg", "area_percent_of_strongest": "<1", "kinetic_energy_and_motion": "O 70%, P 28%; stretches P–O"}, {"frequency_cm-1": 1092, "symmetry": "Ag", "area_percent_of_strongest": 14, "kinetic_energy_and_motion": "O 65%, P 34%; stretches P–O antisymmetrically"}, {"frequency_cm-1": 1101, "symmetry": "Bg", "area_percent_of_strongest": 12, "kinetic_energy_and_motion": "O 71%, P 28%; stretches P–O antisymmetrically"}, {"frequency_cm-1": 1106, "symmetry": "Ag", "area_percent_of_strongest": 12, "kinetic_energy_and_motion": "O 76%, P 23%; stretches P–O antisymmetrically"}, {"frequency_cm-1": 1117, "symmetry": "Bg", "area_percent_of_strongest": 2, "kinetic_energy_and_motion": "O 84%, P 16%; stretches P–O"}, {"frequency_cm-1": 1122, "symmetry": "Ag", "area_percent_of_strongest": 6, "kinetic_energy_and_motion": "O 72%, P 27%; stretches P–O antisymmetrically"}, {"frequency_cm-1": 1134, "symmetry": "Bg", "area_percent_of_strongest": 3, "kinetic_energy_and_motion": "O 70%, P 29%; stretches P–O"}, {"frequency_cm-1": 1145, "symmetry": "Bg", "area_percent_of_strongest": 4, "kinetic_energy_and_motion": "O 66%, P 33%; stretches P–O antisymmetrically"}, {"frequency_cm-1": 1162, "symmetry": "Ag", "area_percent_of_strongest": 12, "kinetic_energy_and_motion": "O 73%, P 26%; stretches P–O antisymmetrically"}, {"frequency_cm-1": 1169, "symmetry": "Ag", "area_percent_of_strongest": 22, "kinetic_energy_and_motion": "O 68%, P 32%; stretches P–O antisymmetrically"}, {"frequency_cm-1": 1209, "symmetry": "Ag", "area_percent_of_strongest": 68, "kinetic_energy_and_motion": "O 79%, P 21%; stretches P–O"}, {"frequency_cm-1": 1212, "symmetry": "Bg", "area_percent_of_strongest": 1, "kinetic_energy_and_motion": "O 74%, P 24%; stretches P–O"}, {"frequency_cm-1": 1284, "symmetry": "Bg", "area_percent_of_strongest": 1, "kinetic_energy_and_motion": "O 67%, P 33%; stretches P–O antisymmetrically"}], "optical_modes_by_where_symmetry_allows_them": {"Raman": "30Ag + 30Bg", "infrared": "29Au + 28Bu"}, "mean_electronic_permittivity": 2.61}, "ground_state": {"method": "r²SCAN", "program": "dft", "energy_above_hull_meV_per_atom": 0, "magnetic_order": "none"}, "notes_on_the_results": {"notes": ["The line at 352 cm⁻¹ is 78% as strong as the strongest, so the calculation's error could make them change places.", "In the vibration at 396 cm⁻¹, with the largest move of an atom taken as 0.1 Å, the first-order changes of length include 0.00 to +0.02 Å for P–O (1.50 to 1.60 Å long, and changing most at 1.60) and −0.02 to +0.06 Å for Si–O (1.74 to 1.78 Å long, and changing most at 1.78).", "For the three strongest lines, the sites with at least 15% of the kinetic energy are: O5 (24%), Si (23%) and O7 (15%) in the Ag line at 396 cm⁻¹; O1 (21%), O6 (19%) and O3 (16%) in the Ag line at 352 cm⁻¹; O4 (28%), O5 (27%) and O1 (23%) in the Ag line at 336 cm⁻¹. An element's sites are numbered in the structure's order.", "A separate calculation of its harmonic spectrum, by frozen waves, found no imaginary mode at its own wavevectors."]}, "run_times": {"this_property": ["r²SCAN DFPT Γ-point phonons, permittivity and Born charges with their ground state (40 atoms, 24 k-points, further k-points of its own for the field's response): 89 s on 16 vCPUs (AMD EPYC).", "r²SCAN DFPT Raman tensors and χ⁽²⁾ with their ground state (40 atoms, 16 k-points, 30-point k-mesh for the density and further k-points of its own for the field's response): 2.7 min on 16 vCPUs (Intel Xeon).", "Together these used 67 vCPU-minutes."]}}